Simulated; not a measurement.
{"material": "A free film of polar orthorhombic (Pca2₁) ZrO2 with (011) faces, 8 layers of cations thick, at its crystal's own lattice, with 1 × (H2O taken up) on each face of the cell, with 1 × (H⁺ taken off on the polarisation's positive face and H⁺ added on its negative one) in the cell", "series": ["A free film of polar orthorhombic (Pca2₁) ZrO2 with (011) faces, 8 layers of cations thick, at its crystal's own lattice, with n × (H2O taken up) on each face of the cell, with 1 × (H⁺ taken off on the polarisation's positive face and H⁺ added on its negative one) in the cell. What changes is the number n.", "A free film of polar orthorhombic (Pca2₁) ZrO2 with (011) faces, 8 layers of cations thick, at its crystal's own lattice, with 1 × (H2O taken up) on each face of the cell. What changes is what cancels the polarisation's bound charge.", "A free film of a compound in the phase polar orthorhombic (Pca2₁) with (011) faces, 8 layers of cations thick, at its crystal's own lattice, with 1 × (H2O taken up) on each face of the cell, with 1 × (H⁺ taken off on the polarisation's positive face and H⁺ added on its negative one) in the cell. What changes is the compound."], "method": "Plane-wave PAW DFT in VASP 6.6.1, with static nuclei and a 600 eV cutoff, on a neutral periodic film of Zr16O34H4 with 14 Å of vacuum and a dipole correction. It was cut from the crystal's r²SCAN+rVV10 structure (indexed on a cell of 5.273, 5.062 and 5.085 Å at 90.0°, 90.0° and 90.0°), with a face of 5.273 × 7.175 Å at 90.0°. Energies are on a 2×1 k-mesh that is shifted off Γ. Levels are on a 2×2 one with Γ, which can miss a band's edge, and so are HSE06's energies, as differences from r²SCAN+rVV10's. One-shot HSE06 is HSE06's energy and levels on r²SCAN+rVV10's orbitals, without self-consistency. There is no vibrational energy, substrate or electrode. The learned potential PET-MAD, with an electrostatic term of ours, relaxed 906 arrangements of a face on 1 cut of the crystal, with the inside held, and then 48 whole films. With its steps, r²SCAN+rVV10 relaxed 3 structures, and this is the lowest that keeps the phase. The others ended +0.02 and +0.08 eV from it. No larger cell was searched, and no other phase unless the film fell into it. Every atom was free, with no symmetry. The other functionals' values are single points on that structure and on its crystal's. By our own marks, a film keeps its phase if at most a twentieth of its middle layers' bonds break, as few are new, and as vectors they lie within 0.35 Å of the crystal's on average. A bond that moves by over 1.2 Å counts as broken.", "known_errors": ["We have no measured energy for this sort of ending.", "The crystals' ionisation energies in HSE06, one-shot or self-consistent, against 9 from photoemission on oxides and GaN: 7% off on average (our mark is 10%), and 3 are too large in size; the changes between them are 71% off (mark 50%), and 24 of 27 go the right way. This missed our marks.", "A search with twice the effort, from another seed, found a lower form, by over 0.02 J/m², in 3 of 34 films with an ending or moved ions that keep their phase. The largest gain was 0.09 J/m², or 8% of their mean surface energy.", "The records give the forms so found, but a film with no such start may have missed as much.", "With hydrogen on the faces, the levels depend on which of several nearly tied arrangements is lowest. In 33 of our first 94 watered films with several forms, those within 0.1 eV of each other differed by over 0.5 eV in the vacuum's step, and by up to 1.9 eV, or 30% of an ionisation energy.", "In PBEsol, Quantum ESPRESSO's energies for each area differ from VASP's by 1.1% on average, in 82 of our bare films.", "On average over the 319 of our bare ZrO2 films that had both, one-shot HSE06 differs from self-consistent HSE06 by 0.2% in the energy for each area, +0.05 eV (+0.6%) in the ionisation energy and +0.12 eV (+2.4%) in the gap."], "doubts": ["Some of these results are doubtful; see the notes after them."], "thickness_at_the_crystal's_density_nm": 1.43, "r²SCAN+rVV10_phase": "Of the 81 bonds that its middle has as cut, it has broken 0, and it has made 1 new. As vectors they lie 0.10 Å from the crystal's. The coordination there is 6.7. So it keeps its phase.", "energies": {"about": "The film's energy over that of its crystal and the gases, for the area of its two faces, so it's their mean. The cell takes up 2 H2O, as free molecules at 0 K.", "surface_energy_J_per_m2": {"r²SCAN+rVV10": 0.988, "r²SCAN": 0.804, "PBEsol": 0.723, "LDA": 0.802, "one-shot HSE06": 0.748, "spread_as_percent_of_the_main_value": 27}, "the_compound's_usual_phase": "monoclinic (P2₁/c)", "the_film's_energy_over_that_phase's_crystal_and_the_gases_meV_per_cation": {"r²SCAN+rVV10": 326.3, "r²SCAN": 287.2, "PBEsol": 265.8, "LDA": 276.8, "one-shot HSE06": 283.3}, "its_own_crystal's_part_of_that_meV_per_cation": {"r²SCAN+rVV10": 34.8, "r²SCAN": 50.0, "PBEsol": 52.3, "LDA": 40.1, "one-shot HSE06": 62.4}, "coverage": "2.64 × (H2O taken up) per nm²", "energy_of_the_change_from_the_bare_film_eV": {"for": "the whole cell", "r²SCAN+rVV10": -4.485, "r²SCAN": -4.187, "PBEsol": -4.014, "LDA": -4.722, "one-shot HSE06": -3.868, "methods_agree_on_the_sign": "yes"}}, "r²SCAN+rVV10_stress": {"about": "The film's stress beyond its crystal's, as the mean of its two faces. It's positive where a face would shrink, and x is along the cell's first axis.", "surface_stress_N_per_m": {"xx": -0.34, "yy": 1.96, "xy": -0.21}}, "r²SCAN+rVV10_polarisation": {"the_crystal's_bound_charge_by_formal_charges": "0.91 e on each face of the cell (39 μC/cm²), positive on the bottom", "opposite_charge_of_the_moved_ions_e": 1, "cations'_mean_shift_against_the_anions_along_x_y_and_the_normal_A": {"in_the_crystal": [0.0, 0.205, -0.204], "in_the_film's_middle": [0.002, 0.221, -0.214]}, "about_that_shift": "The film's is the crystal's, plus the mean change in each middle cation's offset from the centre of the 8 anions that are its nearest in the unstrained crystal.", "that_shift_in_the_middle_along_the_crystal's_as_percent_of_it": 107}, "levels_eV": {"the_top's_vacuum_over_the_bottom's": {"r²SCAN+rVV10": -0.12, "r²SCAN": -0.12, "PBEsol": -0.04, "LDA": -0.02}, "about_the_edges": "Against the vacuum beside each face. The film's own edges are its last filled and first empty levels, wherever in the film they lie. The crystal's edges are those of the bulk, placed by the mean potential at the middle layers' cations, so they leave out surface states and confinement.", "the_film's_own_edges": {"r²SCAN+rVV10": {"top": {"ionisation_energy": 6.79, "electron_affinity": 2.76}, "bottom": {"ionisation_energy": 6.91, "electron_affinity": 2.88}, "gap": 4.03}, "one-shot HSE06": {"top": {"ionisation_energy": 7.54, "electron_affinity": 2.3}, "bottom": {"ionisation_energy": 7.66, "electron_affinity": 2.42}, "gap": 5.24}}, "the_crystal's_edges": {"r²SCAN+rVV10": {"top": {"ionisation_energy": 7.13, "electron_affinity": 2.75}, "bottom": {"ionisation_energy": 7.25, "electron_affinity": 2.87}, "gap": 4.38}, "one-shot HSE06": {"top": {"ionisation_energy": 7.88, "electron_affinity": 2.27}, "bottom": {"ionisation_energy": 8.0, "electron_affinity": 2.39}, "gap": 5.61}}, "change_in_the_crystal's_ionisation_energy_from_the_bare_film_as_the_faces'_mean": {"r²SCAN+rVV10": 1.0, "one-shot HSE06": 1.0, "methods_agree_on_the_sign": "yes"}}, "r²SCAN+rVV10_structure": {"about": "Coordinations are Hoppe's effective ones, with their weighted bond lengths. An anion's charge is Bader's, with its hydrogens'. A face's anions are those down to 1.2 Å under its outer layer of cations.", "space_group_within_0.05_A": "P1", "its_cut_leaves_two_like_faces": false, "the_crystal": {"coordination": 6.8, "bond_A": 2.148, "bader_charge_e": 2.68, "anions": ["4 O on 3 cations at 2.12 Å, -1.33 e", "4 O on 4 cations at 2.19 Å, -1.35 e"]}, "layers_of_cations_from_the_top": {"coordination": [5.8, 6.7, 6.7, 6.7, 6.7, 6.8, 6.5, 5.6], "bond_A": [2.101, 2.151, 2.146, 2.148, 2.149, 2.152, 2.143, 2.092], "bader_charge_e": [2.65, 2.68, 2.68, 2.68, 2.67, 2.67, 2.66, 2.63]}, "spacings_between_them_A": [1.659, 1.86, 1.758, 1.837, 1.735, 1.992, 1.39], "their_changes_from_the_crystal's_percent": [-7.5, 3.7, -2.0, 2.4, -3.3, 11.0, -22.5], "each_face's_anions_and_any_foreign_ones_inside": {"top": ["3 O on 3 cations at 2.11 Å, -1.31 e", "1 OH on 1 cation at 2.04 Å, -0.66 e", "2 OH on 2 cations at 2.23 Å, -0.71 e"], "bottom": ["1 O on 2 cations at 1.99 Å, -1.26 e", "3 O on 3 cations at 2.11 Å, -1.30 e", "1 OH on 1 cation at 1.94 Å, -0.64 e"]}, "cell_A": [[5.273, 0.0, 0.0], [0.0, 7.175, 0.0], [0.0, 0.0, 30.9]], "fractional_positions": {"H": "0.8282 0.2725 0.7740; 0.8180 0.9849 0.7422; 0.1832 0.9276 0.7371; 0.0640 0.8639 0.2260", "O": "0.7024 0.1787 0.7680; 0.3665 0.9499 0.7358; 0.8590 0.8863 0.7207; 0.2845 0.4932 0.7206; 0.7538 0.4659 0.7097; 0.1359 0.2067 0.6783; 0.2299 0.7490 0.6618; 0.6389 0.1435 0.6610; 0.7368 0.7177 0.6508; 0.3711 0.4645 0.6202; 0.8718 0.3933 0.6044; 0.2689 0.0033 0.6033; 0.7687 0.9673 0.5934; 0.1316 0.7156 0.5617; 0.2352 0.2555 0.5450; 0.6349 0.6457 0.5450; 0.7360 0.2182 0.5362; 0.3765 0.9639 0.5056; 0.2741 0.5099 0.4868; 0.8770 0.8946 0.4862; 0.7671 0.4696 0.4786; 0.1325 0.2171 0.4478; 0.6225 0.1323 0.4294; 0.2449 0.7633 0.4274; 0.7435 0.7186 0.4183; 0.8548 0.3767 0.3804; 0.3169 0.4732 0.3778; 0.2567 0.0205 0.3681; 0.7582 0.9733 0.3579; 0.6838 0.6192 0.3214; 0.1758 0.7376 0.3196; 0.2615 0.2571 0.3068; 0.7755 0.2445 0.3047; 0.0013 0.9513 0.2468", "Zr": "0.4826 0.2448 0.7156; 0.5285 0.7072 0.7070; 0.0291 0.4837 0.6624; 0.9707 0.9762 0.6529; 0.4677 0.7413 0.5988; 0.5324 0.2288 0.5961; 0.0325 0.9956 0.5415; 0.9706 0.4770 0.5396; 0.4734 0.2409 0.4837; 0.5383 0.7347 0.4786; 0.0374 0.5061 0.4303; 0.9674 0.9890 0.4196; 0.4746 0.7517 0.3640; 0.5324 0.2338 0.3570; 0.0113 0.4753 0.3238; 0.0305 0.0224 0.3073"}}, "notes_on_the_results": {"doubts": ["The bare film that its change counts from is only metastable, 0.37 J/m² over one that has left the phase, in r²SCAN+rVV10."]}, "run_times": ["a crystal's r²SCAN+rVV10 relaxation in VASP, with steps from PET-MAD, 2 runs (12 atoms): 274 to 1,361 s each on 16 vCPUs (AMD EPYC).", "a search of the faces with the learned potential PET-MAD, 5 runs (48 to 54 atoms): 338 to 685 s each on 16 vCPUs (AMD EPYC, Intel Xeon).", "a film's r²SCAN+rVV10 relaxation in VASP, with steps from PET-MAD, 9 runs (48 to 54 atoms): 408 to 2,291 s each on 16 vCPUs (AMD EPYC, Intel Xeon).", "relaxations with the learned potential PET-MAD, 2 runs (48 to 54 atoms): 32 to 53 s each on 8 vCPUs (Intel Xeon).", "a film's single points in VASP, in r²SCAN+rVV10, r²SCAN, PBEsol and the LDA, with Bader's charges by critic2, 2 runs (48 to 54 atoms): 622 to 693 s each on 16 vCPUs (Intel Xeon).", "a film's one-shot HSE06 single point in VASP, after one in r²SCAN+rVV10, 2 runs (48 to 54 atoms): 748 to 957 s each on 16 vCPUs (AMD EPYC).", "a crystal's single points in VASP, in r²SCAN+rVV10, r²SCAN, PBEsol and the LDA, with Bader's charges by critic2 (12 atoms): 174 s on 8 vCPUs (AMD EPYC).", "a crystal's one-shot HSE06 single point in VASP, after one in r²SCAN+rVV10, 3 runs (12 atoms): 171 to 197 s each on 8 vCPUs (AMD EPYC).", "a crystal's single points in VASP, in r²SCAN+rVV10, r²SCAN, PBEsol and the LDA, with Bader's charges by critic2, 2 runs (12 atoms): 179 to 240 s each on 16 vCPUs (AMD EPYC).", "a film's HSE06 single point in VASP, after one in r²SCAN+rVV10 (48 atoms): 6,086 s on 32 vCPUs (AMD EPYC).", "a crystal's HSE06 single point in VASP, after one in r²SCAN+rVV10 (12 atoms): 850 s on 32 vCPUs (AMD EPYC).", "a molecule's r²SCAN+rVV10 relaxation in VASP, and its single points in the other functionals (3 atoms): 457 s on 16 vCPUs (AMD EPYC)."]}